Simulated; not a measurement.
{"formula": "TmPO4", "space_group": "I4_1/amd", "property": "the elastic constants, and the bulk, shear and Young's moduli", "method": {"name": "small strains, starting from the crystal as relaxed in AM05", "program": "VASP 6.6.1", "run_in": "AM05", "as_run": ["VASP strained the relaxed crystal, in AM05."], "by_quantity": ["bulk modulus: AM05, Hill's mean"], "in_general": "The cell is strained slightly along each independent direction, its atoms are relaxed, and the elastic constants are read from the stresses, in the ground state's own method and magnetic order. The moduli are Hill's means for a dense polycrystal at 0 K. They say how a perfect crystal gives at first, and nothing of when it yields or breaks. Our DFT code, VASP or ABINIT gives the forces and stresses, and our own scripts fit the constants to them. Outside our DFT code they also relax the atoms, and they correct VASP's stress for its cutoff.", "caveats": ["Our PAW files hold the 4f electrons of Tm in the core, as those of a trivalent ion, so its 4f moments and levels are left out unless a method treats that shell by name."]}, "notes": ["VASP strained the relaxed crystal, in AM05."], "caution": "Some of these results are doubtful; see the notes after them.", "structure": {"origin_choice": 2, "cell": {"a": 6.824, "c": 5.933}, "sites": [["Tm", "4a", 0, 0.75, 0.125], ["P", "4b", 0, 0.25, 0.375], ["O", "16h", 0, 0.0736, 0.2114]], "relaxed_in": "AM05", "starting_structure": "a measured one from the Crystallography Open Database"}, "values": {"bulk_modulus_in_GPa": 152, "shear_modulus_in_GPa": 71, "Young's_modulus_in_GPa": 184}, "notes_on_the_results": {"notes": ["Elastic constants in GPa (atoms relaxed under strains of about 1%, x along a and y in the plane of a and b): C₁₁ = 280, C₁₂ = 31.1, C₁₃ = 101, C₃₃ = 385, C₄₄ = 81.1, C₆₆ = 22.2.", "A polycrystal, by Hill's mean: bulk modulus 152 GPa, shear modulus 70.8 GPa, Young's modulus 184 GPa, Poisson's ratio 0.30. The crystal is so anisotropic that the mean is only a rough guide, since Reuss's and Voigt's bounds put the shear modulus between 57.4 and 84.3 GPa."]}, "run_times": {"this_calculation": ["The learned potential PET-OMat, finite-difference Hessian to precondition DFT's relaxation, 4 runs (12 atoms): 8 to 9 s each on 4 vCPUs (Intel Xeon), summing to 34 s.", "VASP, AM05 relaxation in a fixed cell for the elastic constants, 4 runs (12 atoms, 5×5×5 k-mesh): from 62 s (2 steps) to 1.9 min (3 steps) on 16 vCPUs, summing to 5.6 min.", "Together these used 91 vCPU-minutes."]}}